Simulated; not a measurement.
{"formula": "Tl2SnCl2F4", "space_group": "C2/m", "property": "band gap", "method": {"name": "HSE06, without phonons or spin–orbit coupling, but for the values that name the coupling", "program": "dft"}, "notes": ["HSE06's band edges were sought on its k-mesh, at points where the ground state's bands lie at or near their edges, and where its own levels pointed to a narrower gap. So a place that symmetry doesn't fix is usually taken from those bands, and is only rough.", "The change that spin–orbit coupling makes to the gap is from HSE06 made self-consistent with it.", "In our tests on five halides of Tl or Pb, HSE06's gap with the coupling was 0.4 to 1.0 eV narrower than the measured one.", "Coordinates of k are in the reciprocal axes of the conventional cell."], "caution": "The crystal's structure or ground state is in some doubt; see the notes after the results.", "values": {"band_gap_eV": 4.36, "gap_type": "indirect", "valence_top_at": "near k = (0.06, 0.52, −0.48)", "conduction_bottom_at": "zone-boundary point k = (0, 0, 0.5)", "least_direct_gap_eV": 4.78, "least_direct_gap_at": "zone-boundary point k = (0, 0, 0.5)", "band_gap_with_spin_orbit_eV": 4.3, "least_direct_gap_with_spin_orbit_eV": 4.72}, "structure": {"cell": {"a": 11.505, "b": 6.226, "c": 5.121, "beta": 94.12}, "sites": [["Tl", "4i", 0.3613, 0, 0.3286], ["Sn", "2a", 0, 0, 0], ["Cl", "4i", 0.1866, 0, 0.8038], ["F", "8j", 0.0592, 0.2308, 0.2398]], "relaxed_in": "r²SCAN+rVV10", "starting_structure": "a calculated one from the Alexandria database"}, "ground_state": {"method": "r²SCAN+rVV10", "program": "dft", "energy_above_hull_meV_per_atom": 29, "band_gap_eV": 3.72, "band_gap_with_spin_orbit_eV": 3.66, "magnetic_order": "none"}, "notes_on_the_results": {"notes": ["The remaining notes are on the crystal's structure and ground state.", "The crystal's strongest bonds, judged by their lengths, formed layers before its relaxation, and now form a three-dimensional network."], "on_the_method": {"known_error": "In our tests on ten ionic halides to which it gave 4 to 6 eV, HSE06 was 1.1 to 2.6 eV narrower than the measured band gap."}}, "run_times": {"this_property": ["HSE06 single point with band energies, 2 runs (9 atoms, 30 k-points): 10 s (bands at 6 k-points) and 10 s (bands at 2 k-points) on 16 vCPUs (Intel Xeon).", "HSE06+SOC single point with band energies (9 atoms, 30 k-points, bands at 2 k-points): 50 s on 16 vCPUs (Intel Xeon).", "Together these used 19 vCPU-minutes."]}}